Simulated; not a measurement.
{"formula": "C12H17AlK4O18", "space_group": "P-1", "property": "refractive index and optical absorption", "method": {"name": "r²SCAN+rVV10 by independent particles, moved to HSE06's gap, without excitons, local fields, phonons or spin–orbit coupling", "program": "dft", "known_error": "In our tests on 54 crystals with direct gaps over 1.2 eV, it missed the refractive index measured below the gap by 3% on average, while Abbe numbers were about a quarter too high, and absorption near the edge was often only half the measured."}, "notes": ["The onsets share the error of HSE06's gap. In our tests on 19 crystals other than halides to which it gave over 6 eV, HSE06 missed the measured gap, mostly an edge of absorption, by 0.65 eV on average, and was usually too narrow.", "Coordinates of k are in the reciprocal axes of the conventional cell.", "The remaining notes are on the crystal's structure and ground state.", "The gap in r²SCAN+rVV10 is typically 20 to 30% too narrow, by our tests."], "structure": {"cell": {"a": 7.206, "b": 9.246, "c": 9.442, "alpha": 64.2, "beta": 70.52, "gamma": 70.3}, "sites": [["K", "2i", 0.0478, 0.493, 0.2328], ["K", "2i", 0.4847, 0.2399, 0.9364], ["Al", "1a", 0, 0, 0], ["H", "1e", 0.5, 0.5, 0], ["H", "2i", 0.0619, 0.078, 0.5156], ["H", "2i", 0.253, 0.1213, 0.5553], ["H", "2i", 0.2408, 0.7606, 0.602], ["H", "2i", 0.3351, 0.4701, 0.5328], ["H", "2i", 0.36, 1.0163, 0.2734], ["H", "2i", 0.4315, 0.2885, 0.6342], ["H", "2i", 0.4033, 0.0201, 0.7803], ["H", "2i", 0.4403, 0.8278, 0.6108], ["C", "2i", 0.0417, 0.7833, 0.3311], ["C", "2i", 0.0562, 0.1388, 0.1703], ["C", "2i", 0.1096, 0.0817, 0.6117], ["C", "2i", 0.1485, 0.9128, 0.7465], ["C", "2i", 0.3026, 0.7832, 0.6798], ["C", "2i", 0.3429, 0.6284, 0.8235], ["O", "2i", 0.093, 0.8091, 0.1791], ["O", "2i", 0.109, 0.6516, 0.4328], ["O", "2i", 0.1382, 0.1804, 0.2386], ["O", "2i", 0.1374, 0.1225, 0.0331], ["O", "2i", 0.2186, 0.9265, 0.861], ["O", "2i", 0.2098, 0.5503, 0.9073], ["O", "2i", 0.3549, 0.396, 0.6397], ["O", "2i", 0.4783, 0.9288, 0.2601], ["O", "2i", 0.4826, 0.4117, 0.1411]], "relaxed_in": "r²SCAN+rVV10", "starting_structure": "a measured one from the Crystallography Open Database"}, "values": {"refractive_index_at_long_wavelengths": 1.57, "electronic_permittivity": 2.45, "refractive_index_at_589_nm": 1.58, "refractive_index_at_589_nm_by_polarisation": {"at 22° from b": 1.55, "at 25° from a": 1.57, "at 27° from c": 1.61}, "birefringence_at_long_wavelengths": 0.055, "birefringence_at_589_nm": 0.058, "abbe_number": 65, "onset_of_direct_absorption_at_1_per_μm_eV": 6.35, "onset_above_band_gap_eV": 0.17, "onset_of_direct_absorption_at_10_per_μm_eV": 7.04, "direct_absorption_at_589_nm_per_μm": 0, "efficiency_of_an_ideal_solar_cell_0.5_μm_thick_by_direct_absorption_percent": 0.0}, "ground_state": {"method": "r²SCAN+rVV10", "program": "dft", "energy_above_hull_meV_per_atom": 90, "magnetic_order": "none"}, "notes_on_the_results": {"notes": ["Every transition is moved up by 1.31 eV, which makes the least direct gap 6.23 eV, as in HSE06. The band gap in HSE06 is 6.18 eV, and without phonons nothing is absorbed between the two.", "The transition across r²SCAN+rVV10's least direct gap, at the zone-boundary point k = (0.5, 0, 0.5), is weak: its Kane energy 2|p|²/m is 0.03 eV, as a mean over polarisations. The first transition at that point whose mean Kane energy is 1 eV or more lies 1.72 eV higher.", "Some polarisation reaches 1 per μm at 6.23 eV, and at 6.90 eV all of them do, a spread of 0.67 eV. The first polarisation lies at 35° from a and the last at 26° from c, 51° apart.", "Up to 13 eV, the mean ε₂, smoothed by 0.1 eV, has peaks of 2.3 at 8.2 eV and 1.8 at 10.7 eV."]}, "run_times": {"this_property": ["HSE06 single point with band energies (52 atoms, 12 k-points, bands at 6 k-points): 31 s on 16 vCPUs (AMD EPYC).", "r²SCAN+rVV10 single point with independent-particle optics (52 atoms, 36 k-points, 232 bands, k·p interpolation between the k-points): 46 s on 16 vCPUs (AMD EPYC).", "r²SCAN+rVV10 single point with independent-particle optics (52 atoms, 36 k-points, 1 k-point for the optics, 85 empty bands): 31 s on 16 vCPUs (AMD EPYC).", "Together these used 29 vCPU-minutes."]}}